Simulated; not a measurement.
{"material": "amorphous Al₆₁Zr₃₁Hf₈ oxide", "nominal_atomic_percent": {"Al": 22.63, "Hf": 2.97, "O": 62.89, "Zr": 11.5}, "how_its_cells_were_made": "The learned potential PET-MAD-S 1.6 cooled 6 melts of about 98 atoms (starting temperature 3300 to 4200 K) at 73 to 92 K/ps, with its pressure corrected to DFT's, to 45% of their starting temperature, and then to 300 K in a few ps. VASP, in r²SCAN+rVV10 without spin, then relaxed each glass's atoms and volume at 0 K. Springs kept the hot anions from pairing. So fast a quench leaves more disorder than a real glass has, and the composition may really crystallise or unmix.", "cells": 6, "density": {"method": "The volume that VASP's r²SCAN+rVV10 gave after the learned potential's quench.", "known_error": "It was 4% from the measured density (root mean square) in 45 oxide glasses and dense films.", "g_per_cm3": 4.66}, "thermal_conductivity": {"method": "Calculated by the harmonic theory of Allen and Feldman, in r²SCAN+rVV10 without spin, by our plane-wave PAW DFT code. That relaxed each cell's atoms again at its volume, to 0.003 eV/Å, and found its force constants by perturbation theory, at 500 eV and Γ. They were interpolated to 4×4×4 wavevectors, with the long-ranged forces of the Born charges. A mode's diffusivity sums its couplings to the others by the heat flux, and we gave that sum's delta function a Gaussian's standard deviation of 1.4 meV, which is four spacings of the lower half of the modes. The modes have Bose–Einstein statistics, and the structure is frozen at every temperature. Anharmonicity, the long free paths of sound waves, any electrons' heat and a film's interfaces are left out.", "known_error": "It usually reads low, and it failed its check on films. For about 55 bulk oxide glasses at room temperature, it gave a median 0.8 of the measured value, and 0.65 to 1.1 for eight in ten. About a quarter of those were measured as diffusivities, which we multiplied by our own heat capacities. For 19 oxide and nitride films the median was 0.8 too, but that range was 0.5 to 1.6, and it predicted the changes between one laboratory's films no better than assuming none. In–Zn and In–Ga–Zn oxides read 0.45 to 0.75, and no oxide of Hf or Zr could be checked. Other temperatures are nearly unchecked, and the cold values can be much lower still, as Si₃N₄'s was at 100 K.", "numerical_tests": "In tests on three to fourteen oxide cells each, other k-points, a higher cutoff or HSE06 moved the value at 300 K by under 2%. Twice the atoms moved Al₂O₃'s by 2%, and SiO₂'s by −1 ± 8%. VASP's force constants, with our own sum, agreed within 3% in two cells.", "at_300_k_w_per_m_k": 1.1, "its_standard_error_over_the_cells": 0.02, "by_cell_at_300_k_w_per_m_k": {"1": 1.1, "2": 1.08, "3": 1.08, "4": 1.1, "5": 1.07, "6": 1.18}, "thermal_diffusivity_at_300_k_mm2_per_s": 0.44, "by_temperature_w_per_m_k": {"100 K": 0.446, "150 K": 0.682, "200 K": 0.866, "250 K": 1.0, "300 K": 1.1, "400 K": 1.23, "500 K": 1.3, "600 K": 1.35}}, "minimum_thermal_conductivity": {"method": "Cahill and Pohl's formula, for comparison, with the speeds of sound from Voigt's averages of VASP's r²SCAN+rVV10 elastic constants. For those a learned potential proposed how the ions follow a strain.", "known_error": "For about 75 oxides and nitrides, the value at 300 K was a median 1.0 times the measured one, and 0.7 to 1.6 for eight in ten. Such cells' Young's moduli average about a fifth under the measured ones, so the speeds are probably a tenth low.", "longitudinal_and_transverse_speeds_km_per_s": [6.46, 3.46], "at_300_k_w_per_m_k": 1.2, "at_high_temperature_w_per_m_k": 1.5}, "thermodynamics": {"method": "Our harmonic sums over the same r²SCAN+rVV10 modes of our DFT code, at constant volume.", "known_error": "They weren't checked against measurements. They leave out anharmonicity, expansion, the glass transition and the configurational entropy.", "heat_capacity_j_per_g_k": {"100 K": 0.177, "150 K": 0.295, "200 K": 0.396, "250 K": 0.476, "300 K": 0.538, "400 K": 0.619, "500 K": 0.667, "600 K": 0.697}, "vibrational_entropy_at_300_k_j_per_k_and_mole_of_atoms": 15.6, "zero_point_energy_mev_per_atom": 81.2}, "vibrations": {"method": "Our sums over the same harmonic r²SCAN+rVV10 modes and Allen–Feldman diffusivities of our DFT code, with the cells pooled. A participation ratio is 1 where all atoms share a mode's energy equally.", "known_error": "They weren't checked against measurements. In four cells of various glasses, VASP's wavenumbers agreed within about 5 cm⁻¹ (root mean square). So small a cell describes the lowest band poorly, and overstates a localised mode's participation ratio.", "columns": ["per cent of the modes", "their mean diffusivity in mm²/s", "per cent of the conductivity at 300 K", "their mean participation ratio at Γ", "per cent of the infrared intensity at Γ, by the Born charges of every cell"], "by_wavenumber_per_cm": {"0 to 100": [4.3, 0.828, 11.6, 0.2, 0.7], "100 to 200": [13.4, 0.514, 21.6, 0.32, 3.3], "200 to 300": [15.5, 0.464, 20.9, 0.45, 9.7], "300 to 400": [14.7, 0.427, 16.4, 0.47, 16.0], "400 to 500": [13.8, 0.385, 12.0, 0.43, 19.1], "500 to 600": [12.7, 0.352, 8.5, 0.39, 19.5], "600 to 700": [9.7, 0.307, 4.7, 0.33, 14.5], "700 to 800": [8.2, 0.267, 2.7, 0.26, 8.9], "800 to 900": [5.8, 0.241, 1.4, 0.16, 5.9], "900 to 1000": [1.9, 0.117, 0.2, 0.06, 2.3], "1000 to 1100": [0.1, 0.004, 0.0, 0.02, 0.0]}}, "dielectric_response": {"method": "Perturbation theory in r²SCAN+rVV10 by our DFT code, on a shifted 2×2×2 mesh, with the ions' part from the harmonic modes at Γ. One soft mode can dominate that part in a cell, so these are medians over every cell.", "known_error": "These weren't themselves checked against measurements. In 356 oxide cells both constants were a median 2% above those of a method in VASP, whose static constant erred by about 25% against measured oxides. That one was 1.6 to 1.8 times too high for five of nine films with much La or Zr, and only 0.4 to 0.6 of the four highest measured constants, those of Nb₂O₅, SrTa₂O₆, LaLuO₃ and a bismuth borate.", "electronic_dielectric_constant": 3.61, "static_dielectric_constant": 14.0, "mean_born_charges_e": {"Al": 2.93, "Hf": 4.7, "O": -2.15, "Zr": 4.76}}, "run_times": ["r²SCAN+rVV10 relaxation, perturbation theory with a field and Allen–Feldman sums in our DFT code, 6 runs (97 to 100 atoms): 324 to 503 s each on 16 vCPUs (AMD EPYC)."]}